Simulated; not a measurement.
{"formula": "Cu2NiTe3", "space_group": "P2_1/m", "property": "band gap", "method": {"name": "HSE06, without phonons or spin–orbit coupling", "program": "dft", "known_error": "In our tests HSE06 closed several narrow gaps, of up to 0.3 eV, and an optical one of 0.75 eV. A zero can also be false where the real crystal has a lower symmetry."}, "notes": ["The calculation keeps the crystal's symmetry, so it could miss a gap that needs orbitals or charges to order, or atoms to pair."], "structure": {"cell": {"a": 7.405, "b": 3.737, "c": 9.737, "beta": 106.89}, "sites": [["Cu", "2e", 0.1065, 0.25, 0.0885], ["Cu", "2e", 0.6951, 0.25, 0.7113], ["Ni", "2e", 0.5421, 0.25, 0.4277], ["Te", "2e", 0.0669, 0.25, 0.8157], ["Te", "2e", 0.2326, 0.25, 0.4931], ["Te", "2e", 0.466, 0.25, 0.1627]], "relaxed_in": "r²SCAN+rVV10", "starting_structure": "a calculated one from the Open Quantum Materials Database"}, "values": {"band_gap_eV": 0.0, "band_gap_with_spin_orbit_eV": null}, "ground_state": {"method": "r²SCAN+rVV10", "program": "dft", "energy_above_hull_meV_per_atom": 79, "band_gap_eV": 0.0, "band_gap_with_spin_orbit_eV": 0.0, "magnetic_order": "none"}, "notes_on_the_results": {"notes": ["HSE06 with spin–orbit coupling wasn't run, since so plain a metal would have no gap with it either."]}, "run_times": {"this_property": ["HSE06 single point with band energies (12 atoms, 70 k-points, bands at 10 k-points): 59 s on 16 vCPUs (Intel Xeon).", "HSE06 single point (12 atoms, 70 k-points): 75 s on 16 vCPUs (Intel Xeon).", "Together these used 36 vCPU-minutes."]}}